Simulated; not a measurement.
{"formula": "ReBe2", "space_group": "P6_3/mmc", "property": "surface energy and work function", "of": {"face": "(1 0 -1 1)", "terminations": ["half a plane of Re, with 2 Be at 0.49 Å beneath it as cut", "half a plane of Re, with ReBe at 0.58 Å beneath it as cut"]}, "method": {"name": "r²SCAN on a slab", "program": "dft", "known_error": "In our r²SCAN tests, work functions were 0.2 eV too low on average and up to 0.7 (37 faces of 16 crystals), and five elements' mean surface energies within 21% of measurement; compounds' are untested."}, "notes": ["The surface stress is rough: in our test on one face of a metal, it went from 0.8 to 1.9 N/m with the mesh and the thickness.", "The cut leaves half of one plane on each side, and a face that ends in a whole plane can have very different values.", "The cut breaks 54.2 Re–Be (2.54 to 2.55 Å), 20.0 Be–Be (2.15 to 2.21 Å) and 8.6 Re–Re (2.67 Å) bonds per nm², for the two new faces together.", "The slab's two sides differ, so its energy and stress are their means, and any pair of numbers is in the order of the terminations.", "The slab is bare and stoichiometric. A learned potential (PET-OMat) chose its cut and starting positions, from which r²SCAN relaxed it, with its middle held. A reconstruction may have been missed, and no other thickness was tried.", "The values leave out spin–orbit coupling."], "values": {"mean_surface_energy_J_per_m2": 3.41, "work_function_eV": [4.64, 4.81], "mean_tensile_surface_stress_averaged_over_directions_N_per_m": 1.9, "outer_atoms_move_out_from_slab_middle_A": [{"Re": -0.25}, {"Re": -0.26}]}, "structure": {"cell": {"a": 4.355, "c": 7.112}, "sites": [["Re", "4f", "1/3", "2/3", 0.0621], ["Be", "2a", 0, 0, 0], ["Be", "6h", 0.831, 0.662, 0.25]], "relaxed_in": "r²SCAN", "starting_structure": "a calculated one from the Materials Project", "slab": {"atoms": 96, "thickness_A": 13.3, "surface_cell": {"a": 8.34, "b": 8.71, "gamma": 105.1}}}, "ground_state": {"method": "r²SCAN", "program": "dft", "energy_above_hull_meV_per_atom": 0, "magnetic_order": "none"}, "notes_on_the_results": {"notes": ["Another cut of this face gives 3.41 J/m², as the mean of its two sides."]}, "run_times": {"this_property": ["The learned potential PET-OMat, first guess at the structure, which DFT may not use (12 atoms): 6 s on 4 vCPUs (AMD EPYC).", "The learned potential PET-OMat, screening and relaxations of candidate slabs, 3 runs (at most 112 atoms): from 65 s (1 face) to 2.4 min (12 faces) on 16 vCPUs, summing to 4.8 min.", "r²SCAN relaxation in a fixed cell, 5 runs (cell with vacuum): from 18 s (24 atoms, 81 k-points, 6 steps) to 1.7 min (96 atoms, 25 k-points, 6 steps) on 16 vCPUs, summing to 5.1 min.", "r²SCAN single point, 7 runs: from 12 s (24 atoms, 169 k-points, cell with vacuum) to 2.1 min (96 atoms, 49 k-points, cell with vacuum) on 16 vCPUs, summing to 6.6 min.", "r²SCAN single point, 3 runs (12 atoms): from 21 s (1,690 k-points) to 2.0 min (1,820 k-points) on 4 vCPUs (Intel Xeon), summing to 3.7 min.", "Together these used 4.7 vCPU-hours.", "These runs were for 5 cuts of its faces together."]}}